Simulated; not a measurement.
{"formula": "SrSe2O5", "space_group": "P-1", "property": "band gap", "method": {"name": "HSE06, without phonons or spin–orbit coupling, but for the values that name the coupling", "program": "dft"}, "notes": ["HSE06's band edges were sought on its k-mesh, at points where the ground state's bands lie at or near their edges, and where its own levels pointed to a narrower gap. So a place that symmetry doesn't fix is usually taken from those bands, and is only rough.", "Coordinates of k are in the reciprocal axes of the conventional cell."], "values": {"band_gap_eV": 4.74, "gap_type": "indirect", "valence_top_at": "zone-boundary point k = (0, 0.5, 0.5)", "conduction_bottom_at": "zone-boundary point k = (0, 0, 0.5)", "least_direct_gap_eV": 4.78, "least_direct_gap_at": "near k = (0.03, 0.39, −0.36)", "band_gap_with_spin_orbit_eV": 4.73}, "structure": {"cell": {"a": 6.932, "b": 6.993, "c": 10.909, "alpha": 85.22, "beta": 81.45, "gamma": 79.67}, "sites": [["Sr", "2i", 0.1838, 0.1081, 0.2567], ["Sr", "2i", 0.3058, 0.142, 0.6079], ["Se", "2i", 0.0826, 0.6645, 0.1211], ["Se", "2i", 0.1987, 0.6607, 0.4589], ["Se", "2i", 0.3743, 0.2306, 0.9331], ["Se", "2i", 0.3822, 0.6654, 0.714], ["O", "2i", 0.0321, 0.2754, 0.4726], ["O", "2i", 0.038, 0.7887, 0.2513], ["O", "2i", 0.1629, 0.402, 0.877], ["O", "2i", 0.1852, 0.8385, 0.7339], ["O", "2i", 0.1973, 0.4472, 0.1645], ["O", "2i", 0.2598, 0.0683, 0.0199], ["O", "2i", 0.2928, 0.8673, 0.4459], ["O", "2i", 0.3163, 0.528, 0.5956], ["O", "2i", 0.4495, 0.212, 0.3691], ["O", "2i", 0.4696, 0.1297, 0.7991]], "relaxed_in": "r²SCAN", "starting_structure": "a calculated one from the Materials Project"}, "ground_state": {"method": "r²SCAN", "program": "dft", "energy_above_hull_meV_per_atom": 0, "band_gap_eV": 3.77, "magnetic_order": "none"}, "notes_on_the_results": {"notes": ["The gap with spin–orbit coupling is HSE06's, less the 0.01 eV that the coupling takes from the gap in r²SCAN on this structure."], "on_the_method": {"known_error": "In our tests on crystals other than halides to which it gave 4 to 6 eV, HSE06 missed 14 measured band gaps by 0.4 eV on average, nearly always too narrow, and 28 edges of absorption by as much, either way."}}, "run_times": {"this_property": ["HSE06 single point with band energies (32 atoms, 12 k-points, bands at 4 k-points): 56 s on 16 vCPUs (AMD EPYC).", "r²SCAN+SOC single point with band energies (32 atoms, 24 k-points, with a search for the band edges over many further k-points): 36 s on 16 vCPUs (AMD EPYC).", "Together these used 25 vCPU-minutes.", "Of these, the runs added for a study of the band edges with spin–orbit coupling (methods run: r²SCAN+SOC) used 9.6 vCPU-minutes.", "A calculation may also rest on runs that weren't added for it."]}}